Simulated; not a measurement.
{"material": "amorphous Zr₈₀Mg₁₂Sr₈ oxynitride with 6% N", "nominal_atomic_percent": {"Mg": 4.37, "N": 3.82, "O": 59.79, "Sr": 2.91, "Zr": 29.12}, "how_its_cells_were_made": "The learned potential PET-MAD-S 1.6 cooled 6 melts of about 102 atoms (starting temperature 3700 to 4400 K) at 87 to 730 K/ps, with its pressure corrected to DFT's, to 45% of their starting temperature, and then to 300 K in a few ps. VASP, in r²SCAN+rVV10 without spin, then relaxed each glass's atoms and volume at 0 K. Springs kept the hot anions from pairing. So fast a quench leaves more disorder than a real glass has, and the composition may really crystallise or unmix.", "cell": "Number 4 of 6. One cell's values scatter about the glass's.", "atoms_in_the_cell": {"Mg": 4, "N": 4, "O": 61, "Sr": 3, "Zr": 30}, "structure": {"method": "A learned potential's quench, last relaxed in r²SCAN+rVV10 by our DFT code.", "cubic_cell_side_angstrom": 10.9, "positions_angstrom": {"Mg": [[8.32, 1.13, 9.46], [6.59, 7.41, 5.31], [5.75, 2.31, 6.49], [1.87, 7.22, 5.86]], "N": [[1.19, 1.81, 6.2], [5.44, 6.68, 7.93], [5.61, 9.67, 1.24], [2.31, 9.45, 0.95]], "O": [[7.96, 0.07, 5.45], [6.04, 7.35, 10.84], [7.88, 0.32, 2.84], [2.76, 5.47, 5.26], [4.73, 1.57, 7.97], [0.6, 1.67, 1.91], [3.93, 3.94, 8.68], [2.44, 7.74, 3.94], [7.84, 2.4, 6.24], [6.26, 5.81, 2.18], [7.79, 8.2, 8.72], [9.28, 5.85, 2.49], [9.81, 2.12, 10.61], [10.86, 10.66, 10.62], [7.83, 0.27, 0.28], [0.27, 8.92, 8.01], [8.78, 2.7, 2.03], [10.24, 2.89, 8.24], [6.26, 2.81, 2.59], [10.6, 8.16, 4.02], [5.79, 9.04, 6.46], [2.95, 6.73, 7.45], [5.32, 8.03, 3.88], [2.94, 3.94, 0.49], [8.38, 5.22, 0.17], [2.62, 8.56, 9.35], [8.25, 6.36, 5.8], [5.7, 1.53, 4.74], [1.83, 2.55, 9.54], [2.8, 9.18, 6.35], [4.21, 1.13, 2.6], [7.86, 8.2, 3.72], [3.93, 3.13, 5.9], [7.62, 2.91, 9.34], [8.97, 8.75, 6.3], [9.79, 1.84, 4.29], [8.64, 5.46, 8.29], [6.19, 4.07, 7.37], [5.23, 1.66, 10.9], [0.05, 6.62, 6.33], [10.03, 3.94, 6.02], [10.46, 10.37, 2.74], [1.87, 4.23, 7.49], [0.44, 5.16, 4.01], [5.81, 4.66, 10.42], [2.09, 2.82, 3.87], [2.08, 10.5, 3.82], [0.36, 7.76, 1.2], [5.33, 5.83, 5.27], [1.94, 0.36, 8.39], [10.69, 10.67, 5.42], [7.84, 4.14, 4.27], [3.24, 6.29, 10.44], [5.02, 9.27, 9.46], [9.71, 0.45, 8.0], [3.97, 4.59, 2.83], [7.05, 10.82, 8.74], [10.26, 7.38, 9.74], [4.14, 7.13, 1.8], [8.19, 8.34, 0.88], [0.25, 4.83, 10.46]], "Sr": [[2.77, 1.12, 0.65], [0.84, 4.07, 1.94], [4.37, 10.12, 4.5]], "Zr": [[1.22, 4.05, 5.55], [4.26, 2.77, 3.77], [0.86, 8.85, 10.26], [7.49, 9.85, 7.09], [8.03, 4.46, 6.43], [6.42, 7.91, 2.15], [4.14, 8.32, 7.84], [1.3, 8.92, 2.73], [6.89, 9.4, 10.31], [9.52, 6.91, 0.69], [1.18, 10.24, 6.84], [4.0, 6.41, 3.82], [7.69, 1.99, 4.12], [0.24, 1.3, 9.27], [9.12, 9.72, 4.23], [4.45, 5.29, 0.87], [2.81, 2.27, 7.66], [9.7, 7.43, 7.69], [7.74, 4.44, 2.21], [3.88, 8.43, 0.15], [0.84, 1.12, 3.93], [6.74, 6.24, 9.27], [5.62, 2.88, 9.36], [2.15, 4.71, 9.64], [9.58, 0.9, 1.46], [4.22, 5.19, 6.89], [9.85, 6.39, 4.45], [9.89, 1.77, 6.39], [9.4, 4.0, 9.7], [6.1, 0.79, 1.58]]}}, "density": {"method": "The volume that VASP's r²SCAN+rVV10 gave after the learned potential's quench.", "known_error": "It was 4% from the measured density (root mean square) in 45 oxide glasses and dense films.", "g_per_cm3": 5.29}, "thermal_conductivity": {"method": "Calculated by the harmonic theory of Allen and Feldman, in r²SCAN+rVV10 without spin, by our plane-wave PAW DFT code. That relaxed the cell's atoms again at its volume, to 0.003 eV/Å, and found its force constants by perturbation theory, at 500 eV and Γ. They were interpolated to 4×4×4 wavevectors, with the long-ranged forces of the Born charges. A mode's diffusivity sums its couplings to the others by the heat flux, and we gave that sum's delta function a Gaussian's standard deviation of 1.1 meV, which is four spacings of the lower half of the modes. The modes have Bose–Einstein statistics, and the structure is frozen at every temperature. Anharmonicity, the long free paths of sound waves, any electrons' heat and a film's interfaces are left out.", "known_error": "It usually reads low, and it failed its check on films. For about 55 bulk oxide glasses at room temperature, it gave a median 0.8 of the measured value, and 0.65 to 1.1 for eight in ten. About a quarter of those were measured as diffusivities, which we multiplied by our own heat capacities. For 19 oxide and nitride films the median was 0.8 too, but that range was 0.5 to 1.6, and it predicted the changes between one laboratory's films no better than assuming none. In–Zn and In–Ga–Zn oxides read 0.45 to 0.75, and no oxide of Hf or Zr could be checked. Other temperatures are nearly unchecked, and the cold values can be much lower still, as Si₃N₄'s was at 100 K.", "at_300_k_w_per_m_k": 0.986, "along_x_y_and_z_at_300_k_w_per_m_k": [0.988, 0.908, 1.06], "by_temperature_w_per_m_k": {"100 K": 0.48, "150 K": 0.678, "200 K": 0.82, "250 K": 0.918, "300 K": 0.986, "400 K": 1.07, "500 K": 1.11, "600 K": 1.14}}, "dielectric_response": {"method": "Perturbation theory in r²SCAN+rVV10 by our DFT code, on a shifted 2×2×2 mesh, with the ions' part from the harmonic modes at Γ. One soft mode can dominate that part in a cell.", "known_error": "These weren't themselves checked against measurements. In 356 oxide cells both constants were a median 2% above those of a method in VASP, whose static constant erred by about 25% against measured oxides. That one was 1.6 to 1.8 times too high for five of nine films with much La or Zr, and only 0.4 to 0.6 of the four highest measured constants, those of Nb₂O₅, SrTa₂O₆, LaLuO₃ and a bismuth borate.", "electronic_dielectric_constant": 4.67, "static_dielectric_constant": 23.8, "mean_born_charges_e": {"Mg": 2.1, "N": -3.15, "O": -2.54, "Sr": 2.68, "Zr": 5.03}}, "notes_on_the_results": {"remarks": ["1 of the 6 melts showed Bragg peaks at first, and ended amorphous only when cooled again, faster."]}, "run_times": ["r²SCAN+rVV10 relaxation, perturbation theory with a field and Allen–Feldman sums in our DFT code (102 atoms): 558 s on 16 vCPUs (AMD EPYC)."]}